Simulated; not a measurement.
{"formula": "FePt12Cu3", "space_group": "P4/mmm", "property": "magnetic ground state among collinear orders", "method": {"name": "r²SCAN", "program": "dft", "known_error": "On metals of V to Ni other than oxides and halides in our tests, it told rightly whether a magnet has a net moment or is an antiferromagnet in 82 of 96, made strong magnets' net moments 14% too large on average, and gave moments to 13 of 22 that have no magnetic order. Its competing phases and elements may have used any of our builds. Put on one zero, their energies agreed within 0.13 meV per atom in nine of ten, but about one magnetic run in fifty ended in another state."}, "notes": ["The moments are spins alone, and a site's is that within a sphere whose radius is about 0.4 of its atom's shortest bond.", "A label such as Pt1 counts that element's sites, in the structure's order.", "The values with spin–orbit coupling rest on a further run, with no atom moved and the spins started along c. All the others leave it out.", "Moments that are too large can reverse the polarisation's sign, as they do in iron.", "r²SCAN puts the magnetic metals Cr, Fe and Co too low in energy beside many of their compounds, so one that has been made can seem unstable, most of all where that element is among its competing phases.", "In our tests r²SCAN made most magnetic metals' net moments too large, a few by over half. A weak moment can be several times too large, and even a large one may not be real."], "caution": "Some of these results are doubtful; see the notes after them.", "values": {"magnetic_order": "ferromagnetic", "kind_of_order_is_decided_in_this_method": false, "net_moment_μB_per_formula_unit": 4.74, "magnetisation_T": 0.24, "site_moments_μB": {"Fe": 3.56, "Pt1": 0.28, "Pt2": -0.05, "Pt3": 0.09, "Pt4": 0.23}, "spin_polarisation_at_fermi_level_percent": -2, "with_spin_orbit": {"sizes_of_spin_moments_μB": {"Fe": 3.54, "Pt": {"from": 0.01, "to": 0.24}}, "net_spin_moment_μB_per_formula_unit": 4.61}, "without_it_on_the_same_k_points": {"sizes_of_spin_moments_μB": {"Fe": 3.56, "Pt": {"from": 0.0, "to": 0.26}}, "net_spin_moment_μB_per_formula_unit": 4.65}, "list_of_orders": [{"order": "parallel spins", "energy_meV_per_magnetic_atom": 0}, {"order": "spins opposed in none of the Fe–Fe pairs at 3.87 Å and all at 15.44 Å", "energy_meV_per_magnetic_atom": 0.5}, {"order": "spins opposed in half of the Fe–Fe pairs at 3.87 Å and all at 15.44 Å", "energy_meV_per_magnetic_atom": 12.3}, {"order": "spins opposed in half of the Fe–Fe pairs at 3.87 Å and half at 15.44 Å", "energy_meV_per_magnetic_atom": 13.2}, {"order": "spins opposed in all of the Fe–Fe pairs at 3.87 Å and none at 15.44 Å", "energy_meV_per_magnetic_atom": 62}]}, "structure": {"cell": {"a": 3.873, "c": 15.444}, "sites": [["Fe", "1a", 0, 0, 0], ["Pt", "1c", 0.5, 0.5, 0], ["Pt", "1d", 0.5, 0.5, 0.5], ["Pt", "2h", 0.5, 0.5, 0.2503], ["Pt", "4i", 0, 0.5, 0.1245], ["Pt", "4i", 0, 0.5, 0.3753], ["Cu", "1b", 0, 0, 0.5], ["Cu", "2g", 0, 0, 0.251]], "relaxed_in": "r²SCAN", "starting_structure": "a calculated one from the Alexandria database"}, "ground_state": {"method": "r²SCAN", "program": "dft", "energy_above_hull_meV_per_atom": 5}, "notes_on_the_results": {"notes": ["By their coarse meshes of k-points, the list's energies can be several meV off.", "The polarisation is averaged over about 0.1 eV, and is negative since it favours the minority spin.", "The magnetic order is undecided, since the lowest states are too close to rank with confidence. One of them has opposed spins and no net moment, and the values are for another.", "This is the lowest state found from eight collinear starts. The list's distances and energies, per Fe, are from rougher runs with fewer k-points, on the structure relaxed from parallel spins. With the full k-points, and relaxed only where that promised a gain, the best other state of short period lies 4.2 meV per Fe higher. An order that turns over less often, as with two layers up and two down, or unevenly, as with one spin in four, lies closer to parallel spins, at +3.9 meV per Fe with the full k-points, but isn't counted as the best other state. The list leaves out further states, from +13.9 up."]}}